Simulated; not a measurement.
{"title": "Selective deposition: a molecule's loss from a full layer of aniline on bare Co(0001), by H₂ [hydrogen]", "notation": "A star marks what is bound to the surface. Where an atom or a bond is called the face's, it may be the layer's.", "scope": "Only a few sorts of loss were searched, and “the by-product” is whatever leaves the layer. The co-reactant has to react within the layer. Any that splits elsewhere on the metal and diffuses in is left out. No other isomer of what leaves was searched.", "series": [{"series": "Selective deposition: a molecule's loss from a layer of aniline on each surface, by H₂ [hydrogen]", "what_changes": "the surface"}, {"series": "Selective deposition: a molecule's loss from a layer of each inhibitor on bare Co(0001), by H₂ [hydrogen]", "what_changes": "the inhibitor"}, {"series": "Selective deposition: a molecule's loss from a layer of aniline on bare Co(0001), by each co-reactant", "what_changes": "the co-reactant"}], "method": {"slab": "The slab was cut from the bulk crystal, with 4 atomic layers. The lowest 2 are held at the bulk's places. Its pattern was then repeated in a wider cell. It carries a layer of C₆H₆N from aniline, held by N–Co and C–Co bonds (aniline → C₆H₆N* + ½ H₂), with 3 in the cell, or 2.0 per nm². Learned potentials proposed that packing, and it's full by our own criterion. For each sort of loss up to three molecules were tried, from the half that the potential finds better held (or the nearest pairs, for a disulfide), and the easiest is given. A weaker one may go sooner, and the last ones later. For this record DFT relaxed all but the 56 held atoms of the slab's 151 (Co₁₁₂C₁₈H₁₈N₃), in a periodic cell of 13.03 by 13.03 Å at 120° (1.47 nm²) that is 25 Å high.", "dft": "Plane-wave PAW DFT in our DFT code, with a cutoff of 510 eV (around which the plane waves fade out), a 2×2 mesh of k-points shifted from Γ by 0.5 and 0.5 of a step, Gaussian smearing of 0.2 eV and a dipole correction. Each gas is one molecule in a box, at the same cutoff. Structures were converged on r²SCAN+rVV10's own forces, to 0.03 eV/Å unless a doubt says otherwise, by our optimiser, in which a learned potential only chooses the next point. Each energy is then a single point with a search for lower electronic states, magnetic ones included. That search keeps the slab's magnetic order.", "search_for_poses": "The bound state is the lowest unreacted one that the searches for reactions met, so only places near the reacting sites were tried.", "search_for_reactions": "The sorts of reaction were chosen by rule, from the molecule's groups and the face's sites. Each was searched with the potential PET-OMat (PET-OMat-S 1.0, learned from PBE with spin), with D3(BJ) added, from many docked starts at a few sites of each kind, by climbing from half-made bonds and by driving them. DFT followed the likeliest paths of the likeliest sorts, going by their tops and by how firmly their products are held. A product is its own path's, and a lower one may lie at another site. A saddle has a negative curvature in DFT, and was followed down on both sides. No barrier was searched for between the gas, the bound state and a path's own start. A lower path, or another reaction altogether, may exist.", "warnings": "The optimiser's points go through the program's interface for dynamics, which can warn of a trajectory's energy whenever the search jumps to an unrelated structure. A real change of electronic state at a given structure shows against its single point, and is then listed as a doubt.", "states": "All of these are r²SCAN+rVV10's, unless a key names another method. An atom's number is its place in the cell, and a bonded neighbour is any atom within about 1.3 times the sum of the covalent radii, which at a saddle can be a mere contact. Energies count from the surface before the step, with any arriving gas far away. An imaginary wavenumber is from DFT's curvature along a direction that the optimiser's model gave, so its size is a lower limit. Atoms' moments are Hirshfeld's. Where a molecule has no bound empty level, its LUMO is a state of its box. The dipole is the whole cell's, and is positive where its positive end is on top. Lists of vibrations hold the other atoms still, and so can give a smaller imaginary one. Positions are those of the molecule and the atoms that hold it, with the vacuum along +z."}, "known_errors": ["This method's transition states missed our check against measurements: r²SCAN+rVV10 put 18 of 19, mostly of small molecules on silicon and metals, lower against the gas than experiments do, and was off by 0.38 eV on average (76% of their mean size, or 3.7 decades in a rate at 250 °C), and rev-vdW-DF2 by 0.30 eV (59%). A second check judged r²SCAN+rVV10's mean errors by pass marks that we fixed beforehand. Its measurements are mostly of small molecules, and its desorptions mostly of weakly bound ones, near 200 K. The 55 free-energy barriers to desorption from metals were 22% off, mostly too high, which passes, but is no better than guessing one value for all (rev-vdW-DF2 was 30% off, mostly too low, and misses). Without Au and Ag r²SCAN+rVV10's error is 32%, which would miss. The 31 on bare oxides and graphite were 18% off, which passes (rev-vdW-DF2 was 29% off, and misses). The 20 prefactors of desorption were 1.5 decades off, mostly too high, which only just passes, but is no better than guessing one value for all. The 16 free-energy barriers to a first reaction on metals were 26% off, mostly too low, which misses (rev-vdW-DF2 was 26% off, mostly too low, and misses). The 14 free-energy barriers to a layer's decomposition on metals were 51% off, mostly too high, which misses, and is no better than guessing one value for all (rev-vdW-DF2 was 50% off, and misses). The worst was four times too high, in a perfect layer that left its fragments no free site, and 3 more layers gave no value. The 10 chances that a precursor reacts at a collision were 4.2 decades off, too high in 8, which misses, and is no better than guessing one value for all (rev-vdW-DF2 was 4.0 decades off, too high in 8, and misses). About half of those references are our estimates from the dose that saturates a face, whereas the calculation is for its best site. The 12 chances that H₂ or CH₄ reacts at a collision with a metal were 1.6 decades off, too high in 12, which passes (rev-vdW-DF2 was 1.0 decades off, too high in 10, and passes). The 43 full layers' densities were 27% off, which misses. On metals the outcome was right for 42 of 43 molecules that react on heating, and 18 of 27 that leave whole, which misses. Another 5 of its slowest cases hadn't ended. No rate was checked for a precursor of Mo, Ru or Hf, on a native oxide, or for any precursor on a layer.", "Four cases with cobalt's spin, three of them on its oxide, were repeated in VASP as r²SCAN+rVV10 single points. Of their 14 energies, 12 agree within 0.03 eV (by 1% of their mean size, on average). The other two are 0.4 and 1.1 eV higher in VASP (32% and 24%), which kept another spin in the first, and probably another electronic state in the second. Two repeats on the metal didn't finish.", "Outside the rates, energies are electronic ones, extrapolated to no smearing, with no zero-point, thermal or entropy terms and no spin–orbit coupling. They hold for this slab and coverage, and the slab's size wasn't varied for this case.", "The layer is one small, perfect patch, and its neighbours' rearranging adds noise to every energy. A molecule beside a gap, a step or an earlier loss may go much sooner. One that has made further bonds to the face or to its neighbours, which this layer leaves out, may go much later.", "These are calculated steps on ideal slabs, and no forecast of whether or where a film grows, even where the methods agree. A rule that we built on such steps called 22 of 50 published cases of selective deposition rightly (44%), where always saying “no selectivity” gets 25."], "doubts": ["Some of these results are doubtful; see the notes after them."], "reactions": [{"sort": "the group's replacement by the co-reactant", "equation": "C₆H₆N* + H₂ → aniline + H*", "reacting_bonds": {"where_the_path's_search_began": "at a Co atom bonded to nine Co, for the second molecule that was tried", "bonds_to_form": ["H153–N139"], "bonds_to_break": ["H152–H153"], "pairs_that_the_search_drew_together": ["H152–Co88"], "bonds_free_to_break_or_stay": ["N139–Co98", "N139–Co102", "C140–Co97", "C141–Co97", "C142–Co92", "C143–Co92", "C144–Co93", "C145–Co93"]}, "outcome": "One saddle was found on the path.", "values": [{"quantity": "energy of the highest saddle, from the reactants apart", "eV": {"r²SCAN+rVV10": 0.36, "optB88-vdW": 0.39, "rev-vdW-DF2": 0.34, "RPBE": 0.64}}, {"quantity": "largest rise to a saddle on the path itself", "definition": "The energy of the saddle less that of the adsorbed complex. The path itself starts 0.19 eV above the latter, and no barrier between those two was calculated.", "eV": {"r²SCAN+rVV10": 0.35, "optB88-vdW": 0.42, "rev-vdW-DF2": 0.34, "RPBE": 0.56}, "agreement": "The slab's 3 methods with dispersion span 0.08 eV, or 23% of r²SCAN+rVV10's value."}, {"quantity": "reaction energy with all the products on the surface, from the reactants apart", "eV": {"r²SCAN+rVV10": -0.85, "optB88-vdW": -0.72, "rev-vdW-DF2": -0.77, "RPBE": -0.5}}, {"quantity": "reaction energy with the by-product in the gas, from the reactants apart", "eV": {"r²SCAN+rVV10": 0.44, "optB88-vdW": 0.47, "rev-vdW-DF2": 0.56, "RPBE": -1.46}}, {"quantity": "desorption energy of the by-product, which includes the surface's relaxation afterwards, with no barrier searched for", "eV": {"r²SCAN+rVV10": 1.29, "optB88-vdW": 1.19, "rev-vdW-DF2": 1.32, "RPBE": -0.96}}], "states": [{"state": "the path's start", "is": "a minimum", "energy_eV": 0.19, "lengths_Å": {"H153–N139": 2.16, "H152–H153": 0.82, "H152–Co88": 2.84, "N139–Co98": 2.08, "N139–Co102": 3.28, "C140–Co97": 2.56, "C141–Co97": 2.06, "C142–Co92": 2.3, "C143–Co92": 2.07, "C144–Co93": 2.45, "C145–Co93": 2.07}, "other_bonds_since_the_reactants": "Co102–H152 and Co102–H153 formed"}, {"state": "the saddle", "is": "a saddle", "energy_eV": 0.36, "lengths_Å": {"H153–N139": 1.47, "H152–H153": 0.93, "H152–Co88": 2.92, "N139–Co98": 2.07, "N139–Co102": 3.02, "C140–Co97": 2.48, "C141–Co97": 2.07, "C142–Co92": 2.21, "C143–Co92": 2.09, "C144–Co93": 2.35, "C145–Co93": 2.07}, "angles_deg": {"H152–H153–N139": 171, "Co98–N139–H153": 89, "Co102–N139–H153": 34}, "imaginary_wavenumber_per_cm": 891, "bonded_neighbours_Å": {"Co88": "9 Co at 2.34 to 2.52", "Co92": "C143 2.09, C142 2.21, 9 Co at 2.41 to 2.57", "Co93": "C145 2.07, C144 2.35, 9 Co at 2.41 to 2.57", "Co97": "C141 2.07, 9 Co at 2.38 to 2.56", "Co98": "N139 2.07, 9 Co at 2.43 to 2.57", "Co102": "H152 1.68, 9 Co at 2.38 to 2.53", "N139": "H146 1.02, C140 1.38, Co98 2.07", "C140": "N139 1.38, C145 1.44, C141 1.44", "C141": "H147 1.08, C140 1.44, C142 1.44, Co97 2.07", "C142": "H148 1.09, C143 1.42, C141 1.44, Co92 2.21", "C143": "H149 1.08, C142 1.42, C144 1.44, Co92 2.09", "C144": "H150 1.09, C145 1.42, C143 1.44, Co93 2.35", "C145": "H151 1.08, C144 1.42, C140 1.44, Co93 2.07", "H152": "H153 0.93, Co102 1.68", "H153": "H152 0.93"}, "bader_charges_e": {"Co88": 0.03, "Co92": 0.08, "Co93": 0.1, "Co97": 0.11, "Co98": 0.2, "Co102": 0.08, "N139": -1.17, "C140": 0.37, "C141": -0.13, "C142": -0.13, "C143": -0.11, "C144": -0.14, "C145": -0.14, "H152": -0.31, "H153": 0.29}, "moments_muB": {"cell": 199.11, "Co88": 1.87, "Co92": 1.52, "Co93": 1.59, "Co97": 1.62, "Co98": 1.79, "Co102": 1.7, "N139": 0.01, "C140": -0.01, "C141": -0.07, "C142": -0.03, "C143": -0.04, "C144": -0.02, "C145": -0.04, "H152": 0.0, "H153": 0.0}, "work_function_eV": 3.27, "dipole_e_Å": 1.53}, {"state": "the path's end", "is": "a minimum", "energy_eV": -0.85, "lengths_Å": {"H153–N139": 1.01, "H152–H153": 3.37, "H152–Co88": 1.78, "N139–Co98": 2.16, "N139–Co102": 3.39, "C140–Co97": 2.52, "C141–Co97": 2.1, "C142–Co92": 2.35, "C143–Co92": 2.04, "C144–Co93": 2.48, "C145–Co93": 2.07}, "bonded_neighbours_Å": {"Co88": "H152 1.78, 9 Co at 2.37 to 2.49", "Co92": "C143 2.04, C142 2.35, 9 Co at 2.42 to 2.56", "Co93": "C145 2.07, 9 Co at 2.41 to 2.56", "Co97": "C141 2.10, 9 Co at 2.40 to 2.55", "Co98": "N139 2.16, 9 Co at 2.43 to 2.54", "Co102": "H152 1.71, 9 Co at 2.36 to 2.48", "N139": "H153 1.01, H146 1.01, C140 1.41, Co98 2.16", "C140": "N139 1.41, C141 1.42, C145 1.42", "C141": "H147 1.08, C140 1.42, C142 1.44, Co97 2.10", "C142": "H148 1.09, C143 1.42, C141 1.44, Co92 2.35", "C143": "H149 1.08, C142 1.42, C144 1.43, Co92 2.04", "C144": "H150 1.09, C143 1.43, C145 1.44", "C145": "H151 1.08, C140 1.42, C144 1.44, Co93 2.07", "H152": "Co102 1.71, Co106 1.76, Co88 1.78", "H153": "N139 1.01"}, "bader_charges_e": {"Co88": 0.09, "Co92": 0.1, "Co93": 0.1, "Co97": 0.11, "Co98": 0.15, "Co102": 0.1, "N139": -1.16, "C140": 0.31, "C141": -0.12, "C142": -0.13, "C143": -0.12, "C144": -0.14, "C145": -0.12, "H152": -0.4, "H153": 0.41}, "moments_muB": {"cell": 199.44, "Co88": 1.81, "Co92": 1.52, "Co93": 1.6, "Co97": 1.65, "Co98": 1.82, "Co102": 1.79, "N139": 0.01, "C140": 0.0, "C141": -0.06, "C142": -0.01, "C143": -0.05, "C144": -0.01, "C145": -0.06, "H152": 0.01, "H153": 0.0}, "work_function_eV": 3.03, "dipole_e_Å": 1.73, "other_bonds_since_the_reactants": "Co102–H152 and Co106–H152 formed"}, {"state": "the surface after the step", "is": "a minimum", "lengths_Å": {"H152–Co88": 1.75}, "bonded_neighbours_Å": {"Co88": "H152 1.75, 9 Co at 2.39 to 2.50", "Co92": "9 Co at 2.40 to 2.46", "Co93": "9 Co at 2.39 to 2.47", "Co97": "9 Co at 2.37 to 2.47", "Co98": "9 Co at 2.36 to 2.47", "Co102": "H152 1.70, 9 Co at 2.39 to 2.50", "H152": "Co102 1.70, Co88 1.75, Co106 1.81"}, "bader_charges_e": {"Co88": 0.08, "Co92": -0.04, "Co93": -0.03, "Co97": -0.02, "Co98": -0.03, "Co102": 0.09, "H152": -0.38}, "moments_muB": {"cell": 199.89, "Co88": 1.78, "Co92": 1.79, "Co93": 1.8, "Co97": 1.81, "Co98": 1.83, "Co102": 1.77, "H152": 0.0}, "work_function_eV": 3.63, "cell's_moment_by_method_muB": {"r²SCAN+rVV10": 199.9, "rev-vdW-DF2": 183.6, "optB88-vdW": 182.7, "RPBE": 186.0}, "dipole_e_Å": 1.24, "other_bonds_since_the_reactants": "Co102–H152 and Co106–H152 formed"}, {"state": "the leaving gas", "is": "a molecule of C₆H₇N", "lengths_Å": {"H153–N139": 1.01}, "bonded_neighbours_Å": {"N139": "H153 1.01, H146 1.01, C140 1.39", "C140": "N139 1.39, C141 1.40, C145 1.40", "C141": "H147 1.08, C142 1.39, C140 1.40", "C142": "H148 1.08, C141 1.39, C143 1.39", "C143": "H149 1.08, C142 1.39, C144 1.39", "C144": "H150 1.08, C145 1.39, C143 1.39", "C145": "H151 1.08, C144 1.39, C140 1.40", "H153": "N139 1.01"}, "bader_charges_e": {"N139": -1.15, "C140": 0.42, "C141": -0.02, "C142": -0.01, "C143": -0.02, "C144": -0.01, "C145": -0.02, "H153": 0.39}, "homo_lumo_gap_eV": {"r²SCAN+rVV10": 4.29}}], "vibrations_at_its_top": {"method": "r²SCAN+rVV10, harmonic, with imaginary wavenumbers written as negative", "moving_atoms": "C6H8N", "zero_point_energy_less_the_reactants_eV": 0.09, "wavenumbers_per_cm": [3481, 3158, 3147, 3145, 3129, 3093, 1826, 1496, 1467, 1457, 1426, 1387, 1357, 1305, 1288, 1242, 1145, 1130, 1111, 1001, 984, 946, 859, 839, 802, 766, 758, 740, 692, 646, 631, 606, 578, 509, 498, 441, 401, 362, 253, 237, 207, 147, 109, 71, -888]}, "positions_Å": {"the saddle": "Co88 -1.88 9.12 11.90; Co92 -6.09 9.89 12.10; Co93 -5.65 12.42 12.10; Co97 -3.74 10.72 12.02; Co98 -3.19 13.16 12.09; Co102 -1.37 11.47 12.00; N139 -3.04 12.81 14.13; C140 -4.16 12.00 14.09; C141 -3.97 10.57 14.07; C142 -5.12 9.71 14.08; C143 -6.44 10.23 14.14; C144 -6.61 11.66 14.10; C145 -5.49 12.54 14.16; H146 -3.19 13.67 14.65; H147 -3.04 10.19 14.46; H148 -4.96 8.68 14.38; H149 -7.26 9.61 14.47; H150 -7.59 12.06 14.36; H151 -5.62 13.57 14.47; H152 -1.20 11.33 13.68; H153 -1.86 11.97 13.86", "the surface after the step": "Co88 -1.90 9.14 12.00; Co92 -6.05 9.96 11.98; Co93 -5.59 12.36 11.97; Co97 -3.76 10.76 11.98; Co98 -3.24 13.14 11.95; Co102 -1.44 11.52 12.00; Co106 0.46 9.97 12.06; H152 -1.03 10.24 13.04"}}], "rates": {"about": "Rates are by transition-state theory, from each named method's energies on r²SCAN+rVV10's structures, with a value for each temperature. The spread is the range of the methods' logarithms. rev-vdW-DF2 and optB88-vdW are close kin, so their agreement shows little. Gases are ideal, with their translation, rigid rotation, symmetry number and spin. Calculated vibrations are r²SCAN+rVV10's harmonic ones, of the whole molecule and of the surface's light atoms that it engages. A small imaginary one counts as real, and any under 50 cm⁻¹ is raised to that. Every site is taken to cover 0.2 nm², to match the calculated one, to ignore its neighbours and to trap each molecule that strikes it while it's empty. Desorption follows from that by detailed balance. “At once” marks a constant over kT/h, about 10¹³ s⁻¹, where this theory fails and no spread is given. A reaction's rate is how fast an unreacted site is converted for good, if that were its only reaction. A layer's group that leaves as a molecule counts as lost only once it's in the gas. The rate includes the wait for a molecule, so it can't exceed the collisions, and methods that all reach that limit may still differ on the barrier. Tunnelling, other conformers and a weakly bound molecule's free gliding are left out, so the spread isn't the whole error. These are single steps on an ideal face, and not rates of growth.", "celsius": [150, 250, 350, 450], "gas_pressure_Pa": 10, "log10_collisions_with_a_site_per_second": [5.3, 5.2, 5.2, 5.1], "reactions": [{"equation": "C₆H₆N* + H₂ → aniline + H*", "vibrations": "calculated", "log10_reverse_rate_constant_per_second": {"r²SCAN+rVV10": [0.3, 2.7, 4.4, 5.6], "rev-vdW-DF2": [1.5, 3.7, 5.2, 6.3], "optB88-vdW": [1.5, 3.7, 5.2, 6.3], "spread": [1.2, 1.0, 0.8, 0.7]}, "desorption_of_its_by_product": {"log10_prefactor_per_second_at_250_C": 18.6, "arrhenius_activation_energy_eV_at_250_C": {"r²SCAN+rVV10": 1.27, "rev-vdW-DF2": 1.3, "optB88-vdW": 1.17}, "log10_rate_constant_per_second": {"r²SCAN+rVV10": [3.4, 6.3, 8.3, 9.7], "rev-vdW-DF2": [3.0, 6.0, 8.0, 9.4], "optB88-vdW": [4.6, 7.3, 9.1, 10.4], "spread": [1.6, 1.3, 1.1, 1.0]}}, "log10_chance_that_a_colliding_molecule_reacts_before_it_leaves": {"r²SCAN+rVV10": [-7.3, -6.4, -5.8, -5.3], "rev-vdW-DF2": [-7.1, -6.2, -5.6, -5.2], "optB88-vdW": [-7.6, -6.7, -6.0, -5.5], "spread": [0.5, 0.5, 0.4, 0.3]}, "log10_rate_per_site_per_second": {"r²SCAN+rVV10": [-2.0, -1.2, -0.6, -0.2], "rev-vdW-DF2": [-1.8, -1.0, -0.4, 0.0], "optB88-vdW": [-2.4, -1.5, -0.8, -0.4], "spread": [0.6, 0.5, 0.4, 0.4]}}]}, "notes_on_the_results": {"doubts": ["The layer is crowded, in that its weakest molecule gains 0.4 eV less than a lone one in r²SCAN+rVV10. Any one molecule's loss can relieve that, so a fast loss may only thin the layer.", "No bound state of the whole molecule was found."]}, "run_times": ["r²SCAN+rVV10 relaxation in our DFT code, with the learned potential PET-OMat choosing the steps, 7 runs (139 to 153 atoms): 699 to 1,935 s each on 32 vCPUs (AMD EPYC, Intel Xeon).", "r²SCAN+rVV10 single point in our DFT code, with a search for lower electronic states, 10 runs (139 to 153 atoms): 437 to 1,061 s each on 32 vCPUs (AMD EPYC, Intel Xeon).", "r²SCAN+rVV10 relaxation of a molecule in our DFT code, with the learned potential PET-MAD choosing the steps, 2 runs (2 to 14 atoms): 15 to 49 s each on 8 vCPUs (AMD EPYC).", "r²SCAN+rVV10 single point of a molecule in our DFT code, with a search for lower electronic states, 2 runs (2 to 14 atoms): 15 to 76 s each on 8 vCPUs (AMD EPYC, Intel Xeon).", "search for the step's paths with the learned potential PET-OMat and D3(BJ) (153 atoms): 2,517 s on 32 vCPUs (AMD EPYC).", "r²SCAN+rVV10 search for saddles and their ends in our DFT code, with the learned potential PET-OMat choosing the steps (153 atoms): 13,477 s on 32 vCPUs (AMD EPYC).", "anneals by molecular dynamics, and relaxations with a learned potential, and not DFT (139 atoms): 75 s on one shared H100.", "rev-vdW-DF2 single point of a molecule in our DFT code, with a search for lower electronic states, 2 runs (2 to 14 atoms): 9 to 43 s each on 8 vCPUs (AMD EPYC, Intel Xeon).", "optB88-vdW single point of a molecule in our DFT code, with a search for lower electronic states, 2 runs (2 to 14 atoms): 10 to 44 s each on 8 vCPUs (AMD EPYC, Intel Xeon).", "RPBE single point of a molecule in our DFT code, with a search for lower electronic states, 2 runs (2 to 14 atoms): 5 to 70 s each on 8 vCPUs (AMD EPYC, Intel Xeon).", "rev-vdW-DF2 single point in our DFT code, with a search for lower electronic states (151 atoms): 337 s on 32 vCPUs (AMD EPYC).", "optB88-vdW single point in our DFT code, with a search for lower electronic states (151 atoms): 332 s on 32 vCPUs (AMD EPYC).", "RPBE single point in our DFT code, with a search for lower electronic states (151 atoms): 299 s on 32 vCPUs (Intel Xeon).", "rev-vdW-DF2 single points on 4 structures in our DFT code, with a search for lower electronic states (153 atoms): 1,197 s on 32 vCPUs (Intel Xeon).", "optB88-vdW single points on 4 structures in our DFT code, with a search for lower electronic states (153 atoms): 1,707 s on 32 vCPUs (Intel Xeon).", "RPBE single points on 4 structures in our DFT code, with a search for lower electronic states (153 atoms): 1,186 s on 32 vCPUs (Intel Xeon).", "r²SCAN+rVV10 force constants by finite differences in our DFT code, 8 runs (139 to 153 atoms): 1,530 to 6,542 s each on 32 vCPUs (AMD EPYC, Intel Xeon).", "r²SCAN+rVV10 force constants by finite differences in our DFT code, 2 runs (2 to 14 atoms): 29 to 457 s each on 8 vCPUs (AMD EPYC, Intel Xeon)."]}